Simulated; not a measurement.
{"formula": "PuI2Cl6", "space_group": "C2/c", "property": "relaxed structure and formation energy", "method": {"name": "r²SCAN+rVV10", "program": "dft", "known_error": "On compounds of Pa to Cm in our tests, with or without rVV10, it missed over 50 measured formation enthalpies by 0.07 to 0.08 eV per atom and 147 volumes by 2.2% on average."}, "notes": ["The values with spin–orbit coupling rest on a further run, with no atom moved and the spins started along c. All the others leave it out. With Pa to Cm we haven't tested the coupling's effect on the formation energy against measurement, and it can differ much between functionals and between programs.", "The hull is built from a list of measured and predicted phases of these elements, in the same method. Most of those were relaxed by a learned potential and then loosely by DFT, which in a few left the potential's cell as it was.", "In our tests the cohesive energies of Th to Cm missed by up to 1 eV per atom.", "The density takes Pu's mass number as 244.", "A label such as Cl1 counts that element's sites, in the structure's order.", "The formation energy is relative to distorted δ-Pu (not its usual form, antiferromagnetic in r²SCAN+rVV10, unlike the real metal), solid I₂ and Cl₂ molecules.", "Our list of phases has no other structure of this formula, so none was compared.", "A partly filled 5f shell has several states in r²SCAN, and a calculation can end in one that is up to 0.1 eV per atom above the lowest, with another gap and another ranking of the magnetic orders.", "The moments on plutonium are the spins alone, without the orbital moment, which opposes the spin and is usually as large or larger. The real moments on plutonium, and their order, may be quite different, or they may vanish.", "Plutonium has no stable isotope, so this crystal is radioactive.", "r²SCAN+rVV10 can choose the wrong magnetic order, or give one to a crystal that really has none."], "caution": "Some of these results are doubtful; see the notes after them.", "values": {"formation_energy_eV_per_atom": -1.225, "energy_above_hull_meV_per_atom": 82, "cohesive_energy_eV_per_atom": 2.83, "band_gap_eV": 0.09, "gap_is_direct": true, "least_direct_gap_eV": 0.09, "density_g_per_cm3": 3.86, "volume_Å3_per_atom": 34.01, "magnetic_order": "ferromagnetic", "kind_of_order_is_decided_in_this_method": false, "net_moment_μB_per_formula_unit": 4.01, "formation_energy_with_spin_orbit_eV_per_atom": -1.244, "band_gap_with_spin_orbit_eV": 0.08, "dimensions_of_bonding": 1, "is_polar": false, "nearest_neighbours_Å": {"Pu–Cl": 2.48, "I–Cl": 2.55}, "neighbours": {"Pu": "6 Cl (2 at 2.48, 2 at 2.70 and 2 at 2.72 Å) [PuCl₆ octahedron, angles 76 to 103°]", "I": "2 Cl at 2.55 and 2.56 Å (178° apart)", "Cl1": "2 Pu at 2.70 and 2.72 Å (104° apart)", "Cl2": "1 Pu at 2.48 Å", "Cl3": "2 I at 2.55 and 2.56 Å (97° apart)"}, "lowest_mixture_of_other_formulas": [{"formula": "PuCl4", "space_group": "C2/c", "share_of_atoms": 0.556, "formation_energy_eV_per_atom": -2.151, "structure_is_by_analogy": true}, {"formula": "ICl", "space_group": "P2_1/c", "share_of_atoms": 0.444, "formation_energy_eV_per_atom": -0.251, "structure_is_from": "the Materials Project"}], "energy_above_that_mixture_meV_per_atom": 82}, "structure": {"cell": {"a": 14.333, "b": 12.103, "c": 7.688, "beta": 113.37}, "sites": [["Pu", "4e", 0, 0.0776, 0.25], ["I", "8f", 0.1386, 0.4981, 0.4836], ["Cl", "8f", 0.1019, 0.0737, 0.63], ["Cl", "8f", 0.1185, 0.2195, 0.223], ["Cl", "8f", 0.1367, 0.3606, 0.7355]], "relaxed_in": "r²SCAN+rVV10", "before_relaxation": {"source": "a calculated one from the Alexandria database", "space_group": "C2/c", "cell": {"a": 15.735, "b": 13.227, "c": 7.772, "beta": 102.19}, "sites": [["Pu", "4e", 0, 0.0693, 0.25], ["I", "8f", 0.1337, 0.4998, 0.4305], ["Cl", "8f", 0.0869, 0.0688, 0.5945], ["Cl", "8f", 0.1028, 0.1999, 0.1855], ["Cl", "8f", 0.1341, 0.3738, 0.6809]]}}, "notes_on_the_results": {"notes": ["DFT reaches this structure both by itself and after a learned potential has taken the relaxation's first steps. No distortion of lower symmetry was looked for, except any that an order of spins or orbitals brings, so the crystal may be unstable against one.", "The crystal's relaxation moved far from the starting structure.", "Through its 6 Cl, Pu shares edges with 2 Pu. That count leaves out I.", "The strongest bonds, judged by their lengths, form chains, and the shortest contact between those is Cl–Cl at 3.53 Å.", "The magnetic order is undecided, since the lowest states are too close to rank with confidence.", "The band gap is direct, at a point near k = (0.6, 0, 0). Both edges of the gap belong to the majority spin. The conduction bands are as low at the zone-boundary point k = (1, 0, 0), to within 0.01 eV. r²SCAN puts the filled 5f levels of plutonium too high and the empty ones too low, so the real gap may be much wider than r²SCAN's, as it was by 1.5 to 2 eV in our tests of three dioxides. Here k is in the reciprocal axes of the conventional cell.", "Spin–orbit coupling changes the gap by at most a third, and on average narrows the direct gaps by under a third of the least one, so the bands are taken not to be inverted by it."]}, "run_times": {"relaxation_and_ground_state": ["The learned potential PET-OMat, first guess at the structure, which DFT may not use (18 atoms): 17 s on 4 vCPUs (AMD EPYC).", "r²SCAN+rVV10 single point, 18 runs (spin-polarised): from 30 s (18 atoms, 48 k-points, light settings) to 4.8 min (36 atoms, 24 k-points, light settings) on 16 vCPUs, summing to 33 min.", "r²SCAN+rVV10 relaxation, 7 runs (spin-polarised): from 1.9 min (18 atoms, 30 k-points, 2 steps) to 9.2 min (36 atoms, 80 k-points, 2 steps) on 16 vCPUs, summing to 37 min.", "r²SCAN+rVV10 single point with band energies, 3 runs (18 atoms, spin-polarised): from 80 s (160 k-points, bands at 45 k-points) to 4.4 min (160 k-points, bands at 122 k-points) on 16 vCPUs, summing to 7.7 min.", "r²SCAN+rVV10+SOC single point with band energies, 2 runs (18 atoms, 48 k-points): 12 min (bands at 17 k-points) and 39 min (with a search for the band edges over many further k-points) on 16 vCPUs (Intel Xeon).", "Together these used 34 vCPU-hours."]}}